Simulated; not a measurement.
{"formula": "Ca2Al2O5", "space_group": "Fmmm", "property": "point defect", "of": {"defect": "Ca vacancy"}, "method": {"name": "r²SCAN supercell at one k-point, searched from several starting structures in PBEsol, corrected for its size, and set against HSE06's band edges", "program": "VASP 6.6.1, with our DFT code for the band edges and the permittivity, and pydefect 0.10.1 for the correction", "known_error": "This sort of defect wasn't checked systematically, but donors' levels deeper than 0.1 eV were 0.4 eV from measured ones on average, and anion vacancies' 0.6 eV, and localised holes were up to 0.8 eV too deep; formation energies were 0.5 eV off for Schottky and Frenkel pairs, nearly all in halides, and a like calculation of neutral oxygen vacancies was 0.8 eV off."}, "notes": ["Charges from +2 to −2 were calculated, in a supercell of 90 atoms whose images lie 11.0 Å apart. There, at one mean-value k-point, away from Γ, VASP relaxed 38 defect structures with PBEsol, and then, with r²SCAN, the best at each charge that the defect held. A relaxation stops, often at its first step in the second functional, once it is predicted to gain under 4 meV more in the first or 8 meV in the second, and that gain is counted. One that runs out of steps may have up to 50 meV left. The size correction (after Kumagai and Oba) uses a static permittivity of 9.8 to 11.7 by axis.", "At a charge of 0 or above, the vacancy's holes can bond the anions around it in many ways. So further starting structures brought those anions together, or moved one towards the empty site. The most promising new structures, if any, were also relaxed in r²SCAN, and count where it finds them clearly lower. A still lower one isn't ruled out.", "The remaining notes are on the crystal's structure and ground state.", "The crystal lies 28 meV per atom above another structure of this formula, a measured one (COD 9002389) in space group Ima2.", "The gap in r²SCAN is typically 20 to 30% too narrow, by our tests."], "caution": "Some of these results are doubtful; see the notes after them.", "values": {"host_band_gap_eV": 5.16, "stable_charges": [0, -1, -2], "further_charges_may_be_stable": true, "transition_levels": [{"charges": "0/-1", "above_valence_band_eV": null, "below_conduction_band_eV": null}, {"charges": "-1/-2", "above_valence_band_eV": 1.4, "below_conduction_band_eV": 3.76, "kind": "hole localised at the defect"}], "formation_energy_with_fermi_level_at_valence_band_top_eV": {"+2": 4.88, "0": null, "-1": 4.47, "-2": 5.87}, "formation_energy_with_fermi_level_in_mid_gap_eV": 0.71, "growth_for_these_energies": {"favours_the_defect": "most", "chemical_potentials_from_elements_at_0_K_eV": {"Ca": -5.34}, "in_equilibrium_with": ["the phases into which the crystal would decompose, in its place", "O₂ gas at 1000 K and 1 bar", "solid CaO from the Materials Project"]}, "opposite_growth": {"chemical_potentials_from_elements_at_0_K_eV": {"Ca": -0.9}, "in_equilibrium_with": ["the phases into which the crystal would decompose, in its place", "solid CaO from the Materials Project", "solid Ca₅Al₆O₁₄ from the Materials Project", "solid Ca₆Al₇O₁₆ from the Materials Project"], "adds_to_formation_energy_eV": 4.44}, "unpaired_electrons": {"-1": 1, "-2": 0}, "capture_of_a_carrier": {"charge_before": -1, "captures": "electron", "zero_phonon_line_eV": 3.76, "relaxation_energy_eV": 1.1, "mean_phonon_energy_meV": 70, "huang_rhys_factor": 15.7, "classical_barrier_to_nonradiative_capture_eV": 1.61, "emission_peak_if_radiative_eV": 2.66, "emission_width_at_300_K_eV": 0.7}}, "structure": {"cell": {"a": 7.439, "b": 7.616, "c": 14.447}, "sites": [["Ca", "16m", 0, 0.227, 0.1437], ["Al", "8d", 0.25, 0, 0.25], ["Al", "8g", 0.3232, 0, 0], ["O", "8f", 0.25, 0.25, 0.25], ["O", "8h", 0, 0.3356, 0], ["O", "8i", 0, 0, 0.2619], ["O", "16n", 0.2185, 0, 0.1082]], "relaxed_in": "r²SCAN", "starting_structure": "a calculated one from the Alexandria database"}, "ground_state": {"method": "r²SCAN", "program": "our DFT code", "energy_above_hull_meV_per_atom": 28, "magnetic_order": "none"}, "notes_on_the_results": {"notes": ["Aligned by the mean electrostatic potential, HSE06's valence-band top lies 0.80 eV below r²SCAN's, and its conduction-band bottom 0.19 eV above r²SCAN's, whose gap is 4.16 eV with the supercell's settings. Unless it is said below, a deep level stays put while those edges move, so its depth changes by that edge's shift.", "The level (0/−1) isn't given: a further hole may well be held like the one before it, but this method can't show how deeply. At the level (−1/−2) the hole is localised on a single O (one with 2 Al and 3 Ca neighbours). Its energy is taken from the orbital that it empties, in the distorted cell with that orbital filled, since r²SCAN would spread it out, and moves with the valence-band top from r²SCAN to HSE06. It isn't known whether the defect can turn positive.", "At a charge of −2, its 7 nearest O (at first 2.23 to 2.49 Å away) move by up to 0.3 Å outwards and 0.1 Å inwards. At a charge of −1 the defect has the localised hole. 65% of its orbital is on one O, with 14% in all on two more O nearby. The first O's 2 bonds to Al, of 1.84 Å, lengthen by 0.07 Å, and its 3 bonds to Ca, of 2.34 to 2.44 Å, lengthen by between 0.08 and 0.14 Å.", "At a charge of +2 it or the atoms near it can rearrange, but the best such structure that was found misses being stable by 0.57 eV where it comes nearest: one O atom nearby moves 2.0 Å towards the site, and then has 2 O at 1.47 Å.", "These energies put the crystal 26 meV per atom above its competing phases of other formulas, which is within the functional's error, so it is taken as level with them, which narrows the chemical potentials' range or fixes them.", "At a charge of −1 the defect can capture an electron from the conduction-band bottom, which frees 3.76 eV. The atoms then move, by 1.5 amu^½ Å in mass-weighted distance, and give 1.10 eV to phonons, so the emission peaks at 2.66 eV. Of that relaxation, 0.40 eV is the correction for the cell's size, mostly for the ions' polarisation beyond it. The motion and its forces are only those within the cell. By the forces that set off that motion, the phonons' mean energy is 70 meV, and so the Huang–Rhys factor is 16. That makes the band 0.65 eV wide at half its height in the cold, and 0.70 eV at 300 K. The two states' parabolas cross 1.6 eV up, which is the classical barrier to capture without light. Any error in HSE06's gap passes into these energies. Stiff modes rule the phonons' mean energy, so the Huang–Rhys factor is a lower bound. In our tests in GaN, this method's emission peaks were 0.15 to 0.9 eV too low.", "These further numbers aren't settled. By r²SCAN's own states, at +2, +1, 0, −1 and −2, without the trapped one, (+1/0) lies 0.29 eV above the valence-band top, (0/−2) lies 0.42 eV above the valence-band top and the metastable (0/−1) lies 0.46 eV above the valence-band top. A carrier in a wide orbital is counted from its band edge there, and moves with it from r²SCAN to HSE06. The energy of so spread a hole depends on the cell. At its one k-point, the perfect crystal's highest filled level lies 0.27 eV below the valence-band top.", "With the Fermi level at the valence-band top, Al on Ca's site and a distant vacancy of Al together cost 1.4 eV less, so there this vacancy may turn into such a pair. By this method a hole also traps itself in the perfect crystal, by 0.36 eV, so no more than the rest of its depth binds it to the defect.", "These numbers aren't settled, and are only for information. With the Fermi level at the valence-band top, the formation energy came out at 4.32 eV or less at a charge of 0. A bound isn't a run's energy, but that of the next charge with a weakly bound carrier added.", "With the Fermi level at the valence-band top, the formation energy is 4.74 eV at a charge of +1. By these runs that charge is never stable, and in a larger cell the defect may not keep it.", "O₂ is taken as no richer than at 1000 K and 1 bar, and all else is at 0 K. With the Fermi level less than 2.22 eV below the conduction-band bottom its energy is below zero, so it would form until it had pushed the Fermi level back.", "Only the nearest neighbours are listed, so longer bonds may be left out. HSE06 often makes so wide a gap too narrow, by a few tenths of an eV or, in the widest, by over 2 eV, so levels may lie further from one edge or both than is given, and one just inside the true gap may be missed. The edges' error also passes into the formation energies of charged states, and of those with a shallow or localised carrier."]}, "run_times": {"this_property": ["Our DFT code, r²SCAN single point (18 atoms, 45 k-points): 8 s on 4 vCPUs (AMD EPYC).", "Our DFT code, HSE06 single point (18 atoms, 32 k-points): 25 s on 16 vCPUs (AMD EPYC).", "Our DFT code, r²SCAN single point with band energies (18 atoms, 96 k-points, bands at 4 k-points): 15 s on 4 vCPUs (AMD EPYC).", "Our DFT code, r²SCAN DFPT Γ-point phonons, permittivity and Born charges with their ground state (18 atoms, 45 k-points, further k-points of its own for the field's response): 24 s on 16 vCPUs (AMD EPYC).", "pydefect, finite-size charge corrections, 39 runs: 2 to 5 s each on 4 vCPUs (AMD EPYC), summing to 95 s.", "Its runs, timed or not, include those on the perfect crystal, and any on an element, but not those behind its hull of competing phases."]}}